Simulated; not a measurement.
{"formula": "CaSnVF6", "space_group": "P-31c", "property": "Mössbauer parameters", "of": {"nucleus": "119Sn"}, "method": {"name": "r²SCAN", "program": "dft", "known_error": "In our tests its isomer shifts missed 27 measured ones by 0.12 mm/s on average, and its splittings were typically a quarter off, and too large for tin(II)."}, "notes": ["Those differ slightly, which adds to the error of any difference between the runs, and can by itself fail a check.", "The parameters are for atoms at rest. Velocities are for the γ ray of 23.87 keV. They are calculated without the U, on the structure and in the magnetic order that r²SCAN+U gave. The splitting has the sign of eQVzz, for the excited level's tabulated quadrupole moment Q of −132 mb (Stone, IAEA, INDC(NDS)-0833, 2021).", "The hyperfine field rests on the calculated magnetic order, leaves out its orbital and dipolar parts, and isn't given as a value. At Sb in Pd₂MnSb it was 15% too large (Phys. Rev. C 13, OSTI 7362589).", "The isomer shift is against CaSnO₃ or SnO₂, from the density at the nucleus by a straight line that is fitted to the measured shifts of 27 sites. How well it ranks similar crystals hasn't been tested.", "Spin–orbit coupling is left out, which can move the gradients at and beside Sn. In our tests it moved some heavy elements' by next to nothing, and Bi's in Bi₂Se₃ by over half.", "The gradients are those of the magnetic state, whose order, uneven filling of the orbitals or slight distortion can give a site a gradient or an asymmetry that the structure's symmetry forbids.", "The remaining notes are on the crystal's structure and ground state.", "In our tests on five chlorides and bromides, the gap in r²SCAN with a U was up to 1.5 eV too narrow. We have tested no fluoride, whose gap may be several eV too narrow.", "r²SCAN+U can choose the wrong magnetic order, or give one to a crystal that really has none."], "caution": "The crystal's structure or ground state is in some doubt; see the notes after the results.", "values": {"sites": {"Sn": {"isomer_shift_mm_per_s": 4.58, "quadrupole_splitting_mm_per_s": -0.03, "Vzz_1e21_V_per_m2": 0.37, "asymmetry": 0, "Vzz_axis": "along c", "contact_hyperfine_field_T": null}}}, "structure": {"cell": {"a": 5.732, "c": 9.823}, "sites": [["Ca", "2c", "1/3", "2/3", 0.25], ["Sn", "2b", 0, 0, 0], ["V", "2d", "2/3", "1/3", 0.25], ["F", "12i", 0.0217, 0.3615, 0.6361]], "relaxed_in": "r²SCAN+U (U = 1 eV on V)", "starting_structure": "a calculated one from the Alexandria database"}, "ground_state": {"method": "r²SCAN+U", "program": "dft", "energy_above_hull_meV_per_atom": 126, "magnetic_order": "ferromagnetic", "kind_of_order_is_decided_in_this_method": false}, "notes_on_the_results": {"notes": ["At Sn the calculation gives a contact hyperfine field of −5.6 T, counted as positive along the crystal's net spin moment.", "By Löwdin's projections, Sn's valence shell holds 1.91 s and 0.86 p electrons, of which the p orbital along the axis of Vzz holds 0.29 electrons, and the two across it 0.29 each on average. These counts move charge from anions to cations, so they compare only between sites with like neighbours, and to about 0.03 electron. In our tests an imbalance of under 0.2 electron followed the gradient poorly. In a few test crystals an s electron was worth about +3.6 mm/s of shift, and a p electron −0.4.", "The remaining notes are on the crystal's structure and ground state.", "The magnetic order is undecided, since the lowest states are too close to rank with confidence.", "The gap depends on the order: in r²SCAN+U and on the same k-points, another state, with opposed spins and no net moment, has a gap that is 0.08 eV wider."]}, "run_times": {"this_property": ["r²SCAN single point (18 atoms, 48 k-points, spin-polarised): 17 s on 4 vCPUs (AMD EPYC).", "r²SCAN single point (18 atoms, 196 k-points, spin-polarised): 11 s on 16 vCPUs (AMD EPYC).", "r²SCAN single point with electric field gradients (18 atoms, 196 k-points, spin-polarised): 17 s on 16 vCPUs (AMD EPYC).", "r²SCAN single point (18 atoms, 196 k-points, spin-polarised): 23 s on 16 vCPUs (AMD EPYC).", "Together these used 15 vCPU-minutes."]}}